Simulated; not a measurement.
{"pair": "H–P", "atomic_numbers": [1, 15], "series": ["Short-range repulsion between H and another atom", "Short-range repulsion between P and another atom"], "about": "The energy of two neutral atoms as they're pushed together, over that of the separate atoms in the same method. It sets how an ion scatters and slows in plasma etching, sputtering and implantation. Each value is that of the lowest electronic state found with the nuclei at rest. A real collision can be too fast to stay in that state, and can eject electrons, and in a solid the neighbours change the last few eV.", "method": "All-electron calculations in PySCF, spin-unrestricted, with scalar relativity (spin-free X2C), Gaussian nuclei, density fitting and no spin–orbit coupling. The basis is Dyall's uncontracted all-electron triple-zeta one, to which we added even-tempered diffuse functions, and d and f functions in its gaps. It has no counterpoise correction. Of the functionals, r²SCAN is the main one, and only ωB97M-V has a term for dispersion.", "search": "At each distance r²SCAN searched the spins and the numbers of filled σ, π, δ and φ orbitals, in the like double-zeta basis, with real orbitals and the symmetry C2v. It moved one electron at a time, tried the neighbouring distances' configurations and orbitals, and tried opposite spins on the two atoms. The other methods ranked up to twelve of its configurations within 2 eV of its lowest, in that basis. Its own lowest few and each of theirs were then run in the triple-zeta basis, where each method gives its lowest. They all start from r²SCAN's orbitals, so they can miss a state that it puts higher or lacks, as where Hartree–Fock would part the two spins further, or slide into another of the same symmetry. No solution's stability was tested, so one may be a saddle point, and too high. For each free atom, up to eight within 2 eV were run in every method. A d-block atom was also run from every high-spin filling of its s and d orbitals, and of their hybrids. Under about 100 eV, Hartree–Fock then made a like search of its own for the pair, and gives the lower of its two results. MP2 and CCSD(T) weren't run on that search's states.", "correlated_methods": "CCSD(T) is unrestricted MP2 in the triple-zeta basis, plus the difference between CCSD(T) and MP2 in the double-zeta one, without its highest empty orbitals. For the pair it's the lowest over the configurations that are lowest in r²SCAN, ωB97M-V or MP2. A run with an amplitude over 0.6 has broken down, and isn't counted, for the pair or for an atom. CCSD(T) also needs the same Hartree–Fock determinant in both bases. So under 100 eV it isn't given where a jump in the difference between their MP2 correlation energies suggests otherwise, as at about 0.2% of points. MP2 and CCSD(T) correlate all 16 electrons.", "formulas": "ZBL, Kr–C and Molière aren't calculations of this pair. They're the general screened Coulomb formulas that simulators of sputtering and implantation use, with the last two on Firsov's screening length, as in SDTrimSP's manual (Mutzke et al., report IPP 2019-02).", "numerical_checks": "A sample of 89 pairs was searched again, about twice as widely. Atoms with open d shells are the hardest to search, and there is one such atom in 39 of those pairs, and two in 14. Of the sample's 1845 distances, the second search was over 0.05 eV lower at 5 (at worst by 0.08 eV, for Mg–La at 2.2 Å, or 4% of its energy of 2.11 eV), and the first at 4 (at worst by 0.12 eV, for Br–Zr at 2 Å, or 7.1% of its energy of -1.67 eV). At 24 test geometries of 12 pairs, a much finer grid, exact integrals on the same density, and dropping fewer nearly dependent functions each moved r²SCAN's repulsion by at most 0.004 eV, and at most 0.7%.", "lab_check": "This sort of pair hasn't been checked against measurements, which we have only for pairs of noble gases. Pairs of noble gases missed our check against 26 curves of 14 pairs, which were fitted to the scattering of fast beams between 1954 and 1974, and mostly come from one review (Leonas, Sov. Phys. Usp. 15, 266 (1973)). At the middles of those curves, from 0.4 to 78 eV, r²SCAN's closest approach is off by a mean 5.4% (the mark was 5%, the signed mean is +3.7% and the worst 13%), CCSD(T)'s by 5.4% and the ZBL formula's by 9.7%. In its changes between pairs, of a mean 0.61 Å, r²SCAN is off by 21% (the mark was a third), with the right sign in 219 of the 222 over 0.1 Å.", "free_atoms_in_r²SCAN": {"H": {"spin": 1, "highest_filled_level_eV": -8.03}, "P": {"spin": 3, "highest_filled_level_eV": -6.68}}, "energies_eV": [{"distance_Å": 0.05, "r²SCAN": 3137.0, "LDA": 3137.5, "PBE0": 3137.3, "ωB97M-V": 3137.1, "Hartree–Fock": 3138.6, "MP2": 3137.4, "CCSD(T)": 3137.3, "ZBL": 3131.2, "Kr–C": 3245.1, "Molière": 3091.9}, {"distance_Å": 0.07, "r²SCAN": 2019.5, "LDA": 2019.6, "PBE0": 2019.7, "ωB97M-V": 2019.7, "Hartree–Fock": 2021.1, "MP2": 2019.9, "CCSD(T)": 2019.8, "ZBL": 2001.2, "Kr–C": 2089.0, "Molière": 1986.6}, {"distance_Å": 0.1, "r²SCAN": 1217.3, "LDA": 1217.2, "PBE0": 1217.4, "ωB97M-V": 1217.4, "Hartree–Fock": 1218.8, "MP2": 1217.6, "CCSD(T)": 1217.5, "ZBL": 1201.4, "Kr–C": 1263.4, "Molière": 1203.3}, {"distance_Å": 0.125, "r²SCAN": 861.4, "LDA": 861.3, "PBE0": 861.5, "ωB97M-V": 861.5, "Hartree–Fock": 862.8, "MP2": 861.6, "CCSD(T)": 861.5, "ZBL": 853.6, "Kr–C": 902.1, "Molière": 860.9}, {"distance_Å": 0.15, "r²SCAN": 636.9, "LDA": 636.8, "PBE0": 636.9, "ωB97M-V": 636.8, "Hartree–Fock": 638.1, "MP2": 637.0, "CCSD(T)": 636.9, "ZBL": 635.9, "Kr–C": 675.2, "Molière": 645.5}, {"distance_Å": 0.2, "r²SCAN": 382.4, "LDA": 382.2, "PBE0": 382.4, "ωB97M-V": 382.2, "Hartree–Fock": 383.6, "MP2": 382.4, "CCSD(T)": 382.3, "ZBL": 386.6, "Kr–C": 415.3, "Molière": 397.9}, {"distance_Å": 0.25, "r²SCAN": 252.4, "LDA": 252.0, "PBE0": 252.4, "ωB97M-V": 252.2, "Hartree–Fock": 253.6, "MP2": 252.4, "CCSD(T)": 252.3, "ZBL": 254.2, "Kr–C": 277.1, "Molière": 266.3}, {"distance_Å": 0.3, "r²SCAN": 178.5, "LDA": 178.0, "PBE0": 178.5, "ωB97M-V": 178.3, "Hartree–Fock": 179.8, "MP2": 178.6, "CCSD(T)": 178.4, "ZBL": 175.9, "Kr–C": 195.2, "Molière": 188.6}, {"distance_Å": 0.35, "r²SCAN": 132.3, "LDA": 131.6, "PBE0": 132.3, "ωB97M-V": 132.1, "Hartree–Fock": 133.7, "MP2": 132.4, "CCSD(T)": 132.3, "ZBL": 126.3, "Kr–C": 142.7, "Molière": 139.2}, {"distance_Å": 0.4, "r²SCAN": 100.7, "LDA": 99.93, "PBE0": 100.7, "ωB97M-V": 100.5, "Hartree–Fock": 102.1, "MP2": 100.9, "CCSD(T)": 100.7, "ZBL": 93.31, "Kr–C": 107.4, "Molière": 106.1}, {"distance_Å": 0.45, "r²SCAN": 77.47, "LDA": 76.77, "PBE0": 77.5, "ωB97M-V": 77.35, "Hartree–Fock": 78.96, "MP2": 77.74, "CCSD(T)": 77.58, "ZBL": 70.49, "Kr–C": 82.56, "Molière": 83.0}, {"distance_Å": 0.5, "r²SCAN": 59.71, "LDA": 59.08, "PBE0": 59.76, "ωB97M-V": 59.6, "Hartree–Fock": 61.16, "MP2": 60.0, "CCSD(T)": 59.84, "ZBL": 54.26, "Kr–C": 64.59, "Molière": 66.23}, {"distance_Å": 0.6, "r²SCAN": 34.91, "LDA": 34.44, "PBE0": 34.99, "ωB97M-V": 34.79, "Hartree–Fock": 36.2, "MP2": 35.2, "CCSD(T)": 35.04, "ZBL": 33.64, "Kr–C": 41.17, "Molière": 44.15}, {"distance_Å": 0.7, "r²SCAN": 19.53, "LDA": 19.18, "PBE0": 19.62, "ωB97M-V": 19.42, "Hartree–Fock": 20.67, "MP2": 19.8, "CCSD(T)": 19.65, "ZBL": 21.88, "Kr–C": 27.37, "Molière": 30.76}, {"distance_Å": 0.8, "r²SCAN": 10.03, "LDA": 9.739, "PBE0": 10.12, "ωB97M-V": 9.924, "Hartree–Fock": 11.08, "MP2": 10.29, "CCSD(T)": 10.14, "ZBL": 14.75, "Kr–C": 18.8, "Molière": 22.09}, {"distance_Å": 0.9, "r²SCAN": 4.207, "LDA": 3.943, "PBE0": 4.297, "ωB97M-V": 4.119, "Hartree–Fock": 5.197, "MP2": 4.474, "CCSD(T)": 4.327, "ZBL": 10.24, "Kr–C": 13.25, "Molière": 16.2}, {"distance_Å": 1.0, "r²SCAN": 0.691, "LDA": 0.43, "PBE0": 0.775, "ωB97M-V": 0.622, "Hartree–Fock": 1.653, "MP2": 0.971, "CCSD(T)": 0.82, "ZBL": 7.275, "Kr–C": 9.551, "Molière": 12.08}, {"distance_Å": 1.1, "r²SCAN": -1.371, "LDA": -1.644, "PBE0": -1.295, "ωB97M-V": -1.421, "Hartree–Fock": -0.418, "MP2": -1.074, "CCSD(T)": -1.232, "ZBL": 5.266, "Kr–C": 7.01, "Molière": 9.108}, {"distance_Å": 1.2, "r²SCAN": -2.514, "LDA": -2.808, "PBE0": -2.444, "ωB97M-V": -2.545, "Hartree–Fock": -1.553, "MP2": -2.195, "CCSD(T)": -2.364, "ZBL": 3.871, "Kr–C": 5.225, "Molière": 6.935}], "closest_approach": {"about": "The turning point of a head-on collision with that energy in the centre-of-mass frame, by interpolating each method's energies.", "values": [{"energy_eV": 1, "distance_Å": {"r²SCAN": 0.989, "LDA": 0.98, "PBE0": 0.992, "ωB97M-V": 0.986, "Hartree–Fock": 1.026, "MP2": 0.999, "CCSD(T)": 0.993, "ZBL": 1.694, "Kr–C": 1.846, "Molière": 1.979}, "formulas'_errors_in_%_of_r²SCAN's_distance": {"ZBL": 71.3, "Kr–C": 86.7, "Molière": 100.2}, "of_the_methods_but_Hartree–Fock": {"spread_in_%_of_r²SCAN's_distance": 1.9, "against_ZBL": "all stop the atoms closer together"}}, {"energy_eV": 3, "distance_Å": {"r²SCAN": 0.929, "LDA": 0.922, "PBE0": 0.931, "ωB97M-V": 0.927, "Hartree–Fock": 0.956, "MP2": 0.936, "CCSD(T)": 0.932, "ZBL": 1.286, "Kr–C": 1.402, "Molière": 1.524}, "formulas'_errors_in_%_of_r²SCAN's_distance": {"ZBL": 38.5, "Kr–C": 50.9, "Molière": 64.1}, "of_the_methods_but_Hartree–Fock": {"spread_in_%_of_r²SCAN's_distance": 1.5, "against_ZBL": "all stop the atoms closer together"}}, {"energy_eV": 10, "distance_Å": {"r²SCAN": 0.8, "LDA": 0.796, "PBE0": 0.802, "ωB97M-V": 0.799, "Hartree–Fock": 0.815, "MP2": 0.804, "CCSD(T)": 0.802, "ZBL": 0.907, "Kr–C": 0.986, "Molière": 1.066}, "formulas'_errors_in_%_of_r²SCAN's_distance": {"ZBL": 13.3, "Kr–C": 23.1, "Molière": 33.2}, "of_the_methods_but_Hartree–Fock": {"spread_in_%_of_r²SCAN's_distance": 0.9, "against_ZBL": "all stop the atoms closer together"}}, {"energy_eV": 30, "distance_Å": {"r²SCAN": 0.627, "LDA": 0.625, "PBE0": 0.628, "ωB97M-V": 0.626, "Hartree–Fock": 0.634, "MP2": 0.629, "CCSD(T)": 0.628, "ZBL": 0.626, "Kr–C": 0.677, "Molière": 0.707}, "formulas'_errors_in_%_of_r²SCAN's_distance": {"ZBL": -0.2, "Kr–C": 7.9, "Molière": 12.8}, "of_the_methods_but_Hartree–Fock": {"spread_in_%_of_r²SCAN's_distance": 0.7, "against_ZBL": "they disagree on the sign"}}, {"energy_eV": 100, "distance_Å": {"r²SCAN": 0.4012, "LDA": 0.3999, "PBE0": 0.4012, "ωB97M-V": 0.401, "Hartree–Fock": 0.4041, "MP2": 0.4017, "CCSD(T)": 0.4014, "ZBL": 0.3882, "Kr–C": 0.4132, "Molière": 0.4117}, "formulas'_errors_in_%_of_r²SCAN's_distance": {"ZBL": -3.2, "Kr–C": 3.0, "Molière": 2.6}, "of_the_methods_but_Hartree–Fock": {"spread_in_%_of_r²SCAN's_distance": 0.4, "against_ZBL": "all stop the atoms farther apart"}}, {"energy_eV": 300, "distance_Å": {"r²SCAN": 0.228, "LDA": 0.2279, "PBE0": 0.228, "ωB97M-V": 0.228, "Hartree–Fock": 0.2285, "MP2": 0.2281, "CCSD(T)": 0.228, "ZBL": 0.2294, "Kr–C": 0.2396, "Molière": 0.2343}, "formulas'_errors_in_%_of_r²SCAN's_distance": {"ZBL": 0.6, "Kr–C": 5.1, "Molière": 2.7}, "of_the_methods_but_Hartree–Fock": {"spread_in_%_of_r²SCAN's_distance": 0.1, "against_ZBL": "all stop the atoms closer together"}}, {"energy_eV": 1000, "distance_Å": {"r²SCAN": 0.1138, "LDA": 0.1138, "PBE0": 0.1138, "ωB97M-V": 0.1138, "Hartree–Fock": 0.1139, "MP2": 0.1138, "CCSD(T)": 0.1138, "ZBL": 0.1129, "Kr–C": 0.1169, "Molière": 0.1133}, "formulas'_errors_in_%_of_r²SCAN's_distance": {"ZBL": -0.8, "Kr–C": 2.8, "Molière": -0.4}, "of_the_methods_but_Hartree–Fock": {"spread_in_%_of_r²SCAN's_distance": 0.0, "against_ZBL": "all stop the atoms farther apart"}}, {"energy_eV": 3000, "distance_Å": {"r²SCAN": 0.0518, "LDA": 0.0518, "PBE0": 0.0518, "ωB97M-V": 0.0518, "Hartree–Fock": 0.0518, "MP2": 0.0518, "CCSD(T)": 0.0518, "ZBL": 0.0517, "Kr–C": 0.0532, "Molière": 0.0512}, "formulas'_errors_in_%_of_r²SCAN's_distance": {"ZBL": -0.2, "Kr–C": 2.7, "Molière": -1.2}, "of_the_methods_but_Hartree–Fock": {"spread_in_%_of_r²SCAN's_distance": 0.0, "against_ZBL": "all stop the atoms farther apart"}}]}, "momentum_transfer_cross_section": {"about": "The classical scattering integral of 1 − cos θ over the impact area, at that energy in the centre-of-mass frame, by our own quadrature. A calculated curve counts only where it's positive, so the pair's attraction is left out. The nuclear stopping is the energy that the moving atom loses to one at rest, integrated over the impact area, and so is that area times half its loss in a head-on collision. It's for the elements' mean masses, and leaves out electronic stopping.", "values": [{"energy_eV": 100, "area_Å²": {"r²SCAN": 0.729, "LDA": 0.723, "PBE0": 0.729, "ωB97M-V": 0.728, "Hartree–Fock": 0.741, "MP2": 0.731, "CCSD(T)": 0.73, "ZBL": 0.669, "Kr–C": 0.771, "Molière": 0.801}, "formulas'_errors_in_%_of_r²SCAN's_area": {"ZBL": -8.2, "Kr–C": 5.9, "Molière": 10.0}, "nuclear_stopping": {"H on P": {"energy_in_the_laboratory_eV": 103, "eV_Å²": {"r²SCAN": 4.59, "ZBL": 4.22}}, "P on H": {"energy_in_the_laboratory_eV": 3173, "eV_Å²": {"r²SCAN": 141.0, "ZBL": 130.0}}}}, {"energy_eV": 300, "area_Å²": {"r²SCAN": 0.268, "LDA": 0.267, "PBE0": 0.268, "ωB97M-V": 0.268, "Hartree–Fock": 0.27, "MP2": 0.268, "CCSD(T)": 0.268, "ZBL": 0.257, "Kr–C": 0.287, "Molière": 0.28}, "formulas'_errors_in_%_of_r²SCAN's_area": {"ZBL": -4.0, "Kr–C": 7.0, "Molière": 4.6}, "nuclear_stopping": {"H on P": {"energy_in_the_laboratory_eV": 310, "eV_Å²": {"r²SCAN": 5.07, "ZBL": 4.87}}, "P on H": {"energy_in_the_laboratory_eV": 9518, "eV_Å²": {"r²SCAN": 156.0, "ZBL": 150.0}}}}, {"energy_eV": 1000, "area_Å²": {"r²SCAN": 0.0736, "LDA": 0.0735, "PBE0": 0.0736, "ωB97M-V": 0.0736, "Hartree–Fock": 0.0738, "MP2": 0.0736, "CCSD(T)": 0.0736, "ZBL": 0.0728, "Kr–C": 0.0788, "Molière": 0.075}, "formulas'_errors_in_%_of_r²SCAN's_area": {"ZBL": -1.1, "Kr–C": 7.1, "Molière": 1.9}, "nuclear_stopping": {"H on P": {"energy_in_the_laboratory_eV": 1033, "eV_Å²": {"r²SCAN": 4.64, "ZBL": 4.59}}, "P on H": {"energy_in_the_laboratory_eV": 31728, "eV_Å²": {"r²SCAN": 143.0, "ZBL": 141.0}}}}, {"energy_eV": 3000, "area_Å²": {"r²SCAN": 0.0186, "LDA": 0.0186, "PBE0": 0.0186, "ωB97M-V": 0.0186, "Hartree–Fock": 0.0187, "MP2": 0.0186, "CCSD(T)": 0.0186, "ZBL": 0.0184, "Kr–C": 0.0197, "Molière": 0.0184}, "formulas'_errors_in_%_of_r²SCAN's_area": {"ZBL": -1.4, "Kr–C": 5.6, "Molière": -1.1}, "nuclear_stopping": {"H on P": {"energy_in_the_laboratory_eV": 3098, "eV_Å²": {"r²SCAN": 3.52, "ZBL": 3.47}}, "P on H": {"energy_in_the_laboratory_eV": 95184, "eV_Å²": {"r²SCAN": 108.0, "ZBL": 107.0}}}}]}, "electronic_states": {"about": "In r²SCAN. The screening is the energy as a share of the bare nuclei's repulsion. The spin is the excess of electrons with one spin over those with the other, or 2S. Where S² is well over S(S + 1), the determinant mixes several spin states, and its spin needn't be the true ground state's. Other methods' spins are given where their lowest configuration's differs. A dipole is positive if the second atom's end is. The next configuration's energy is over the lowest's, and is given only where one that was run lies within 1 eV. It has to differ in its numbers of σ, π, δ or φ electrons, or of doubly filled orbitals.", "values": [{"distance_Å": 0.05, "screening": 0.726, "electrons": "10 σ, 6 π", "spin": 2, "S²": 2.01, "highest_filled_level_eV": -6.82, "dipole_D": -0.23, "next_configuration_eV": 0.5, "starts_tried": 9}, {"distance_Å": 0.07, "screening": 0.654, "electrons": "10 σ, 6 π", "spin": 2, "S²": 2.01, "highest_filled_level_eV": -6.98, "dipole_D": -0.41, "next_configuration_eV": 0.74, "starts_tried": 10}, {"distance_Å": 0.1, "screening": 0.564, "electrons": "10 σ, 6 π", "spin": 2, "S²": 2.01, "highest_filled_level_eV": -7.06, "dipole_D": -0.63, "next_configuration_eV": 0.94, "starts_tried": 10}, {"distance_Å": 0.125, "screening": 0.499, "electrons": "10 σ, 6 π", "spin": 2, "S²": 2.01, "highest_filled_level_eV": -7.03, "dipole_D": -0.74, "next_configuration_eV": 0.96, "starts_tried": 10}, {"distance_Å": 0.15, "screening": 0.442, "electrons": "10 σ, 6 π", "spin": 2, "S²": 2.01, "highest_filled_level_eV": -6.97, "dipole_D": -0.79, "next_configuration_eV": 0.92, "starts_tried": 10}, {"distance_Å": 0.2, "screening": 0.354, "electrons": "10 σ, 6 π", "spin": 2, "S²": 2.01, "highest_filled_level_eV": -6.85, "dipole_D": -0.78, "next_configuration_eV": 0.82, "starts_tried": 10}, {"distance_Å": 0.25, "screening": 0.292, "electrons": "10 σ, 6 π", "spin": 2, "S²": 2.01, "highest_filled_level_eV": -6.8, "dipole_D": -0.7, "next_configuration_eV": 0.8, "starts_tried": 10}, {"distance_Å": 0.3, "screening": 0.248, "electrons": "10 σ, 6 π", "spin": 2, "S²": 2.01, "highest_filled_level_eV": -6.84, "dipole_D": -0.64, "next_configuration_eV": 0.93, "starts_tried": 10}, {"distance_Å": 0.35, "screening": 0.214, "electrons": "10 σ, 6 π", "spin": 2, "S²": 2.01, "highest_filled_level_eV": -6.96, "dipole_D": -0.63, "starts_tried": 10}, {"distance_Å": 0.4, "screening": 0.186, "electrons": "10 σ, 6 π", "spin": 2, "S²": 2.01, "highest_filled_level_eV": -7.15, "dipole_D": -0.67, "starts_tried": 10}, {"distance_Å": 0.45, "screening": 0.161, "electrons": "10 σ, 6 π", "spin": 2, "S²": 2.01, "highest_filled_level_eV": -7.35, "dipole_D": -0.75, "starts_tried": 10}, {"distance_Å": 0.5, "screening": 0.138, "electrons": "10 σ, 6 π", "spin": 2, "S²": 2.01, "highest_filled_level_eV": -7.18, "dipole_D": -0.83, "starts_tried": 10}, {"distance_Å": 0.6, "screening": 0.097, "electrons": "10 σ, 6 π", "spin": 2, "S²": 2.01, "highest_filled_level_eV": -6.92, "dipole_D": -0.94, "starts_tried": 8}, {"distance_Å": 0.7, "screening": 0.0633, "electrons": "10 σ, 6 π", "spin": 2, "S²": 2.01, "highest_filled_level_eV": -6.77, "dipole_D": -0.98, "starts_tried": 8}, {"distance_Å": 0.8, "screening": 0.0371, "electrons": "10 σ, 6 π", "spin": 2, "S²": 2.01, "highest_filled_level_eV": -6.7, "dipole_D": -0.97, "starts_tried": 8}, {"distance_Å": 0.9, "screening": 0.0175, "electrons": "10 σ, 6 π", "spin": 2, "S²": 2.01, "highest_filled_level_eV": -6.65, "dipole_D": -0.93, "starts_tried": 8}, {"distance_Å": 1.0, "screening": 0.0032, "electrons": "10 σ, 6 π", "spin": 2, "S²": 2.01, "highest_filled_level_eV": -6.62, "dipole_D": -0.87, "starts_tried": 8}, {"distance_Å": 1.1, "screening": -0.00698, "electrons": "10 σ, 6 π", "spin": 2, "S²": 2.01, "highest_filled_level_eV": -6.6, "dipole_D": -0.79, "starts_tried": 8}, {"distance_Å": 1.2, "screening": -0.014, "electrons": "10 σ, 6 π", "spin": 2, "S²": 2.01, "highest_filled_level_eV": -6.59, "dipole_D": -0.7, "starts_tried": 8}]}, "convergence_with_the_basis": [{"distance_Å": 0.05, "r²SCAN_eV": {"double_zeta": 3138.0, "triple_zeta": 3137.0, "quadruple_zeta": 3137.0}, "triple_over_quadruple_in_%": 0.0}, {"distance_Å": 0.25, "r²SCAN_eV": {"double_zeta": 252.8, "triple_zeta": 252.4, "quadruple_zeta": 252.3}, "triple_over_quadruple_in_%": 0.0}, {"distance_Å": 0.6, "r²SCAN_eV": {"double_zeta": 34.99, "triple_zeta": 34.91, "quadruple_zeta": 34.89}, "triple_over_quadruple_in_%": 0.1}, {"distance_Å": 0.9, "r²SCAN_eV": {"double_zeta": 4.324, "triple_zeta": 4.207, "quadruple_zeta": 4.194}, "triple_over_quadruple_in_%": 0.3}], "against_VASP": {"about": "How close VASP's PAW files can come. These are other runs than those above: r²SCAN without spin and with Fermi smearing of 0.3 eV, for the pair and its atoms, so that both codes treat spin and occupations alike. The values are free energies. VASP had its PBE-made files, a cubic box of 11 Å and the stated cutoff. Its error is against PySCF with all electrons, and includes those of its frozen cores, its overlapping spheres, its cutoff and its box, and that of PySCF's basis. The box's reached 3.5% in tests with Cs, at 3 eV. VASP's error is given as a percentage only where the all-electron repulsion is over 3 eV. A null is a run that didn't converge or finish, as VASP's may not where its spheres overlap far.", "values": [{"distance_Å": 0.25, "all_electrons_eV": 251.0, "VASP_eV": {"H and P at 400 eV": 194.8, "H_h_GW and P_h at 900 eV": 201.2}, "error_in_%": {"H and P at 400 eV": -22.4, "H_h_GW and P_h at 900 eV": -19.9}}, {"distance_Å": 0.3, "all_electrons_eV": 177.2, "VASP_eV": {"H and P at 400 eV": 146.3, "H_h_GW and P_h at 900 eV": 152.3}, "error_in_%": {"H and P at 400 eV": -17.4, "H_h_GW and P_h at 900 eV": -14.0}}, {"distance_Å": 0.35, "all_electrons_eV": 131.0, "VASP_eV": {"H and P at 400 eV": 111.7, "H_h_GW and P_h at 900 eV": 117.2}, "error_in_%": {"H and P at 400 eV": -14.7, "H_h_GW and P_h at 900 eV": -10.5}}, {"distance_Å": 0.4, "all_electrons_eV": 99.35, "VASP_eV": {"H and P at 400 eV": 85.92, "H_h_GW and P_h at 900 eV": 90.92}, "error_in_%": {"H and P at 400 eV": -13.5, "H_h_GW and P_h at 900 eV": -8.5}}, {"distance_Å": 0.45, "all_electrons_eV": 76.16, "VASP_eV": {"H and P at 400 eV": 66.17, "H_h_GW and P_h at 900 eV": 70.64}, "error_in_%": {"H and P at 400 eV": -13.1, "H_h_GW and P_h at 900 eV": -7.2}}, {"distance_Å": 0.5, "all_electrons_eV": 58.39, "VASP_eV": {"H and P at 400 eV": 50.84, "H_h_GW and P_h at 900 eV": 54.72}, "error_in_%": {"H and P at 400 eV": -12.9, "H_h_GW and P_h at 900 eV": -6.3}}, {"distance_Å": 0.6, "all_electrons_eV": 33.58, "VASP_eV": {"H and P at 400 eV": 29.36, "H_h_GW and P_h at 900 eV": 32.04}, "error_in_%": {"H and P at 400 eV": -12.6, "H_h_GW and P_h at 900 eV": -4.6}}, {"distance_Å": 0.7, "all_electrons_eV": 18.19, "VASP_eV": {"H and P at 400 eV": 16.0, "H_h_GW and P_h at 900 eV": 17.61}, "error_in_%": {"H and P at 400 eV": -12.0, "H_h_GW and P_h at 900 eV": -3.2}}, {"distance_Å": 0.8, "all_electrons_eV": 8.666, "VASP_eV": {"H and P at 400 eV": 7.641, "H_h_GW and P_h at 900 eV": 8.469}, "error_in_%": {"H and P at 400 eV": -11.8, "H_h_GW and P_h at 900 eV": -2.3}}, {"distance_Å": 0.9, "all_electrons_eV": 2.831, "VASP_eV": {"H and P at 400 eV": 2.398, "H_h_GW and P_h at 900 eV": 2.758}}, {"distance_Å": 1.0, "all_electrons_eV": -0.696, "VASP_eV": {"H and P at 400 eV": -0.866, "H_h_GW and P_h at 900 eV": -0.73}}, {"distance_Å": 1.1, "all_electrons_eV": -2.767, "VASP_eV": {"H and P at 400 eV": -2.838, "H_h_GW and P_h at 900 eV": -2.787}}, {"distance_Å": 1.2, "all_electrons_eV": -3.918, "VASP_eV": {"H and P at 400 eV": -3.954, "H_h_GW and P_h at 900 eV": -3.931}}, {"distance_Å": 1.3, "all_electrons_eV": -4.484, "VASP_eV": {"H and P at 400 eV": -4.506, "H_h_GW and P_h at 900 eV": -4.491}}]}, "run_times": ["a free atom's levels in PySCF, in r²SCAN and then Hartree–Fock, to choose its frozen core, 2 runs (1 atoms): 2 to 3 s each on 16 vCPUs (AMD EPYC).", "all-electron runs of a free atom in PySCF: a search of its configurations in r²SCAN, and then LDA, PBE0, ωB97M-V, Hartree–Fock, MP2 and CCSD(T), 2 runs (1 atoms): 8 to 9 s each on 16 vCPUs (AMD EPYC).", "all-electron runs of the pair at each distance in PySCF: a search of its configurations in r²SCAN, and then LDA, PBE0, ωB97M-V, Hartree–Fock, MP2 and CCSD(T) (2 atoms): 220 s on 16 vCPUs (AMD EPYC).", "a search of the pair's configurations, in all-electron Hartree–Fock in PySCF (2 atoms): 14 s on 16 vCPUs (AMD EPYC).", "all-electron r²SCAN single points without spin in PySCF, of the pair and its atoms (2 atoms): 12 s on 16 vCPUs (AMD EPYC)."]}